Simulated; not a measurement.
{"formula": "CuAu4Zn3", "space_group": "I4/mmm", "property": "Mössbauer parameters", "of": {"nucleus": "197Au"}, "method": {"name": "r²SCAN", "program": "dft", "known_error": "Those of linear gold(I) were 11 to 38% too small, and those of square-planar gold(III) up to 1.9 mm/s off, most of all where the measured one is near zero."}, "notes": ["Spin–orbit coupling is left out, which can move the gradients at and beside Au. In our tests it moved some heavy elements' by next to nothing, and Bi's in Bi₂Se₃ by over half."], "values": {"sites": {"Au": {"isomer_shift_mm_per_s": null, "quadrupole_splitting_mm_per_s": 0.57, "Vzz_1e21_V_per_m2": 5.16, "asymmetry": 0.5, "Vzz_axis": "at right angles to c"}}}, "structure": {"cell": {"a": 4.499, "c": 12.111}, "sites": [["Cu", "2a", 0, 0, 0], ["Au", "8g", 0, 0.5, 0.1241], ["Zn", "2b", 0, 0, 0.5], ["Zn", "4e", 0, 0, 0.2468]], "relaxed_in": "r²SCAN", "starting_structure": "a calculated one from the Alexandria database"}, "ground_state": {"method": "r²SCAN", "program": "dft", "energy_above_hull_meV_per_atom": 4, "magnetic_order": "none"}, "notes_on_the_results": {"notes": ["The parameters are for atoms at rest. Velocities are for the γ ray of 77.3 keV. The splitting has the sign of eQVzz, for the ground level's tabulated quadrupole moment Q of +547 mb (Stone, IAEA, INDC(NDS)-0833, 2021).", "At Au the isomer shift comes out as +1.85 mm/s.", "By Löwdin's projections in the DFT code, Au's d orbitals hold 9.79 electrons, and dxy + dx²−y² − (dxz + dyz)/2 − dz² is 0.00, with z along the axis of Vzz. These counts move charge from anions to cations, so they compare only between sites with like neighbours, and to about 0.03 electron. A positive imbalance makes Vzz more positive, but uneven p orbitals, which aren't counted, often outweigh it.", "The isomer shift is against a source in Pt, from the density at the nucleus by a straight line that is fitted to the measured shifts of 12 sites. It misses those by nearly a fifth of their range, so the shift isn't given as a value."]}, "run_times": {"this_property": ["r²SCAN single point with electric field gradients (8 atoms, 3,888 k-points): 76 s on 4 vCPUs (Intel Xeon).", "r²SCAN single point with electric field gradients on a coarser k-mesh as a check (8 atoms, 1,600 k-points): 13 s on 4 vCPUs (Intel Xeon).", "r²SCAN single point (8 atoms, 800 k-points): 26 s on 4 vCPUs (AMD EPYC).", "Together these used 7.7 vCPU-minutes."]}}